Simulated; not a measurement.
{"formula": "LaMgIn", "space_group": "P-62m", "property": "orbital make-up of the electronic states", "method": {"name": "r²SCAN, with Löwdin's projections of the states", "program": "our DFT code", "known_error": "In our tests on 61 crystals, our DFT code and VASP agreed within 0.05 eV on a centre and 1 point on a share nine times in ten, but another choice of orbitals often changes a share by 10 to 60% of itself, and typically moves a centre by 0.1 eV, or by 0.3 for an early metal's d and 0.7 for a metal's p."}, "notes": ["Our DFT code projects the states on free atoms' orbitals, made orthogonal by Löwdin's method, and our own script averages over energy, so counts and shares are approximate.", "A shell's centre is the mean energy of the middle 80% of its filled states, over all its element's atoms, and its marks are the means around their 10% and 90% points. Its count includes its share of the bonds, so a formally empty shell has one too.", "Energies are from the Fermi level, and states are counted down to −12 eV, or −17 for La 5d, In 5s and In 5p. A shell may have gaps between its marks, so its centre is a mean and needn't be a level. Weight in a distant band can pull a mark far out, and the centre too.", "Densities of states are of both spins, and are converged to about 5%, except beside narrow peaks and in dips. Those at the Fermi level are averaged over about 0.1 eV, so beside a steep edge they take in its tail.", "The rest of the states lies in shells that aren't named, such as most elements' outer s, or in no orbital, as between the atoms. Most metals' empty p shells aren't projected on, so their neighbours' counts and shares take in part of that weight.", "The d shell of La is wide enough to take in part of the neighbours' states, so its weight in the filled states and at the Fermi level can be too high.", "The f shell of La is empty in the free atom, so its count is mixed in from other states, and its weight in the filled states and at the Fermi level depends much on the projection.", "These states are calculated without spin–orbit coupling, which would split In 5p."], "caution": "The crystal's structure or ground state is in some doubt; see the notes after the results.", "structure": {"cell": {"a": 7.841, "c": 4.852}, "sites": [["La", "3f", 0.4289, 0, 0], ["Mg", "3g", 0.7598, 0, 0.5], ["In", "1a", 0, 0, 0], ["In", "2d", "1/3", "2/3", 0.5]], "relaxed_in": "r²SCAN", "starting_structure": "a calculated one from the Alexandria database"}, "values": {"filled_shells": {"La 5d": {"electrons_per_atom": 2.2, "centre_eV": -1.66, "lower_mark_eV": -5.0, "upper_mark_eV": -0.5}, "La 4f": {"electrons_per_atom": 0.1, "centre_eV": -1.03, "lower_mark_eV": -3.1, "upper_mark_eV": -0.3}, "In 5s": {"electrons_per_atom": 1.3, "centre_eV": -5.59, "lower_mark_eV": -6.6, "upper_mark_eV": -3.3}, "In 5p": {"electrons_per_atom": 2.9, "centre_eV": -1.56, "lower_mark_eV": -3.4, "upper_mark_eV": -0.5}}, "states_at_the_fermi_level_per_eV_per_atom": 0.14, "mean_states_per_eV_per_atom_in_ranges_from_the_fermi_level": {"−1.5 to 0 eV": 0.76, "−0.3 to 0 eV": 0.18, "0 to 0.3 eV": 0.35, "0 to 1.5 eV": 0.8}, "shares_at_the_fermi_level_percent": {"La 5d": 57, "In 5p": 27, "La 4f": 6, "the rest": 10}, "states_at_the_fermi_level_per_eV_per_atom_of_its_element": {"La 5d": 0.23, "La 4f": 0.023, "In 5s": 0.001, "In 5p": 0.11}}, "ground_state": {"method": "r²SCAN", "program": "our DFT code", "energy_above_hull_meV_per_atom": 0, "magnetic_order": "none"}, "notes_on_the_results": {"notes": ["Within 1.5 eV of the Fermi level the density of states, per eV and atom and averaged over about 0.1 eV, is highest (1.87) at the upper end of that range. Within 1.5 eV of the Fermi level it is lowest (0.11) at −0.05 eV.", "The remaining notes are on the crystal's structure and ground state.", "Learned potentials relaxed some other structures of this formula and put them higher, and DFT didn't calculate them, so one may still be lower."]}, "run_times": {"this_property": ["Our DFT code, r²SCAN single point with density of states (9 atoms, 288 k-points, 1,400-point k-mesh for the density of states): 31 s on 16 vCPUs (AMD EPYC)."]}}